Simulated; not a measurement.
{"formula": "CuGaSnS4", "space_group": "I-4", "property": "effective masses", "method": {"name": "r²SCAN without spin–orbit coupling or phonons, as the bare bands' conductivity masses, averaged over each edge's carriers at 300 K", "program": "The DFT code and BoltzTraP2 26.3.1", "known_error": "In our tests against HSE06 with spin–orbit coupling, r²SCAN's mean masses were 8% off for the electrons of 12 semiconductors and 13% off for the holes of nine, which were mostly too light."}, "notes": ["A carrier's mass is the harmonic mean over directions.", "The distance to the next band is the least at one k-point, among the states within 0.1 eV of the edge.", "Spin–orbit coupling splits a degenerate valence top, and can make the holes' density-of-states mass lighter.", "The remaining notes are on the crystal's structure and ground state.", "r²SCAN puts Cu's and Ag's filled d levels too high, so such a compound's gap is typically 0.6 to 1.1 eV too narrow, and can close."], "values": {"electron_mass_mₑ": 0.26, "electron_masses_by_direction_mₑ": {"in the ab plane": 0.23, "along c": 0.31}, "electron_density_of_states_mass_mₑ": 0.24, "effective_density_of_conduction_states_at_300_K_per_cm3": 3e+18, "conduction_bottom_at": "Γ", "distance_to_the_next_conduction_band_eV": 1.32, "hole_mass_mₑ": 1.3, "hole_masses_by_direction_mₑ": {"in the ab plane": 1.1, "along c": 1.6}, "hole_density_of_states_mass_mₑ": 3.2, "effective_density_of_valence_states_at_300_K_per_cm3": 1.4e+20, "valence_top_at": "Γ", "distance_to_the_next_valence_band_eV": 0.0}, "structure": {"cell": {"a": 5.425, "c": 10.465}, "sites": [["Cu", "2a", 0, 0, 0], ["Ga", "2c", 0, 0.5, 0.25], ["Sn", "2b", 0, 0, 0.5], ["S", "8g", 0.2387, 0.2416, 0.8676]], "relaxed_in": "r²SCAN", "starting_structure": "a calculated one, made by putting other elements into a structure from the Materials Project or the Crystallography Open Database and relaxing it with the learned potential PET-OMat"}, "ground_state": {"method": "r²SCAN", "program": "dft", "energy_above_hull_meV_per_atom": 32, "magnetic_order": "none"}, "notes_on_the_results": {"notes": ["Two bands meet at the valence top."]}, "run_times": {"this_property": ["r²SCAN single point with band energies, 2 runs (7 atoms, 75 k-points): 19 s (bands at 67 k-points) and 21 s (bands at 71 k-points) on 4 vCPUs (AMD EPYC).", "r²SCAN single point with band energies, 4 runs (7 atoms, 75 k-points): from 8 s (bands at 320 k-points) to 15 s (bands at 258 k-points) on 16 vCPUs (AMD EPYC), summing to 48 s.", "BoltzTraP2, band interpolation and Boltzmann transport (7 atoms, 4 bands, 663 irreducible k-points): 41 s on 4 vCPUs (AMD EPYC).", "Together these used 18 vCPU-minutes."]}}